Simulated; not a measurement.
{"film": "Ni2Si", "face": "δ-Ni₂Si(100)", "precursor": "Ni(iPr-dad)2", "co_reactants": ["Si3H8"], "abbreviations": {"iPr-dad": "1,4-diisopropyl-1,4-diazabutadiene, C8H16N2"}, "about": "A calculated cycle of thermal atomic layer deposition (ALD), in growth on one face of the film itself, so it says nothing of nucleation on another material. Its values are calculated, and use a measurement only where they say so. The precursor and the process may never have been tried, and volatility wasn't calculated. * marks an adsorbed species, (g) a gas and (s) a solid. Formulas show which atoms are joined, and no multiple bonds.", "caveat": "In rev-vdW-DF2's tests of this slab with Cl, CO and an adatom, a finer k-mesh than the energies' moved an energy of adsorption by up to 0.007 eV (0.5%), a wider cell (where the site was the same) by 0.009 eV (0.7%), and more held layers by 0.07 eV (5.0%), where the percentages are of those energies' mean size. The film is taken to be this form of the crystal, though it may grow in another, or be amorphous.", "series": ["Thermal ALD on δ-Ni₂Si(100) with Si3H8, in which the metal's precursor changes", "Thermal ALD on δ-Ni₂Si(100) from Ni(iPr-dad)2, in which the co-reactant changes", "Thermal ALD from Ni(iPr-dad)2 and Si3H8, in which the film or its face changes"], "conditions": "Ni(iPr-dad)2 at 10 Pa for 2 s, then Si3H8 at 100 Pa for 10 s, each followed by 5 s in vacuum.", "method": {"slab": "The slab was cut from the crystal at rev-vdW-DF2's lattice (a = 5.016, b = 3.715, c = 7.040 Å), and is 6.9 Å thick, with its lowest 44% of atoms held and Ni outermost. In rev-vdW-DF2 it had the lowest surface energy, by only 1 to 3%, of 57 endings of 9 low-index faces that aren't polar, each in its smallest cell, at chemical potentials midway between those of the film's equilibria with its two neighbouring solids.", "dft": "Plane-wave PAW DFT in our DFT code. Each adsorbed fragment and each step was calculated alone on a slab about 11 to 14 Å wide. Learned potentials proposed poses and paths, and rev-vdW-DF2 gave the structures and the adsorbates' harmonic vibrations. r²SCAN+rVV10, optB88-vdW and RPBE are single points on those. optB88-vdW is close kin to rev-vdW-DF2, so their agreement shows little. RPBE has no dispersion, and can leave a molecule unbound on those structures, which acts as a false barrier to its landing, so its kinetics means little for bulky precursors.", "network": "The steps were listed by rule: the loss of each ligand, the scissions of small fragments, chosen transfers of H and of ligands, and the ways to volatile products. A step outside that list may be faster. A metal complex or silane that any of our cycles doses is taken only in the pose in which it lands, even where a step makes it on the face. Some have a form that is lower by 0.2 to about 2 eV, so such a step can be far too slow. A larger ligand breaks down only by the one or two routes that a rough search with the learned potential PET-MAD found easiest, and takes H in one order. That choice matters: for one Ru precursor, adding other cycles' carbon fragments cut the growth 7 to 600 times, and the precursor's own deposition thousands of times.", "rates": "Harmonic transition-state theory, on the adsorbates' own modes less a saddle's lowest, with those under 50 cm⁻¹ raised to that, and ideal gases with their full entropy. There's no tunnelling, and equivalent paths count once. Diffusion and a molecule's landing in its adsorbed state are assumed to have no barrier. An atom joins or leaves a solid, with no barrier, as a bare adatom. On a flat face a lone one usually lies well above the solid, so the last ligand may leave more easily at a real step or island. A metal atom can also do so with one of the face's O, as at a kink, and in a further run with one halogen. Either can give etching, which may or may not be real. Where DFT's layers of a compound film's own elements, or of Al or Zn, gather into islands, atoms also pass straight between those and the solids, which can speed etching as well as growth, though a step's values are a lone adatom's. Other atoms first have to leave theirs.", "simulation": "Our own mean-field rate equations, with 15 sites a nm² and nothing fitted to measurements, ran from the clean face for up to 100 cycles. Residues can go on building up for thousands, so even a growth that isn't marked as still changing may later fall, or stop. By-products never return, one with a metal, Si or B but no C or H leaves no faster than its vapour pressure in that functional allows (where it isn't also a reactant, and the calculated solids and 100 Pa of O2 can make it up; RPBE's is often many powers of ten above the others', and can give false etching), and the face keeps its structure. In a cycle, residues stay on top and block the face, and a solid that their chemical potentials favour is only noted. The precursor was also run by itself, on the steps that all its cycles on this face share, and once more with its metal's carbides, nitrides, oxides and phosphides free to grow and one atomic layer of the film within reach. Any carbon of its own can also become graphite, with no barrier, in a third such run, and in no other. In those three its own O, and its N except on a nitride, are crowded as its other fragments are. No other solid has a surface of its own, so the model can miss the growth of an oxide that ends a real window. The cycles ended sooner only where they repeated exactly, or were very slow to integrate. Any others are marked as still changing if their deposit varied by over 5% plus 0.005 atoms a nm² in the last 30, unless they swing. A swing's mean can depend on the time steps. The metal and each calculated compound of the film's two elements can grow, with no barrier to nucleation or to mixing, though a bare metal atom reaches a compound only through its pure solid, and one atomic layer of the earlier film can react in each cycle, or in the whole of a reactant's run by itself. Many windows rest on that depth. Si or B that nothing takes up stays adsorbed, so its dose limits itself by assumption. Bare foreign adatoms that are under 1e-20 a site name no solid, unless the face also holds islands of them, or bare carbon chains.", "crowding": "A fragment's binding weakens as in DFT's layers of it, or of one with the same two or more atoms other than H, and steeply beyond the densest, which a small cell can make too sharp for a large ligand. Any other, and NH3, is raised by the layer's spreading pressure times its van der Waals footprint, and if it's volatile by at most its binding. Any attraction in DFT's layers is left out, unless single atoms gather into islands. A gas with a calculated vapour pressure counts as volatile above 1e-4 Pa, a sharp switch that can itself start or stop the growth. Only this cycle's own layers lend their curves, so another cycle on this face may crowd the same fragment differently. A molecule that may lie on top of the layer takes almost no room, so one that evaporates slowly can pile up past a layer. A metal complex's saddle is raised as its reactants are, and any other by the mean of its two sides. There are no hydrogen bonds between unlike species, so NH3 and H2O are hindered too much. In 5678 of our rev-vdW-DF2 calculations of a fragment or a saddle in a layer of another, made after this rule was chosen, the mean rise was 0.52 eV, and 0.80 eV by this rule, whose mean error was 0.50 eV (77% of the rises' mean size). 40% of those layers were of O, CO, Cl or F, and 75% on pure metals. A full layer can jam, since a step's products need their whole size in it, which can give a false lack of growth. Growth can be very sensitive to those sizes: making one residue 7% smaller cut one cycle's a hundredfold, and giving fragments that differ only in H their own sizes, in place of one, moved some onsets by over 200 K, in several functionals alike. The model also assumes that H crowds only H, that bare metal atoms crowd only each other, that a co-reactant's own O, N, halogen, Si, B, Al or Zn species crowd only each other (but for O beside a halide or oxide precursor), and that all the rest crowd each other. In DFT's layers those groups do crowd each other. The assumption stands in for a real layer's defects and for reactions on top of it, so the groups' amounts can add up to more than a real face holds. One further run has a single group. Where a layer was calculated in two cells, and its lone fragment binds more strongly in the wider one than in the narrower, that gain is left out, as is any smaller repulsion."}, "checks_against_measurements": ["This model missed our pass mark against published processes (70% of each outcome right, and temperatures within 50 K, better than guessing their median and 75% in order). So did an earlier version, whose cases guided its changes. It ran at its own doses, on flat faces, and is fitted to no case, but wasn't built blind to any. Growth counted, self-limited or not, at any temperature that the paper tried, unless one foreign solid stayed favoured. The figures are rev-vdW-DF2's. Its new cases are too few for a pass. Of 6 processes that grew the metal, it grew it in 3, but all of those are just old cases with one more dose. In 6 that grew an oxide or a nitride, it grew no metal, but nothing else either. For 7 precursors, its temperatures of decomposition were a mean 219 K from the published ones (42% of the absolute temperature; +162 K with its sign), or 120 K (23%; +40 K) if their carbon can become graphite, against 85 K for guessing their median. Many of the published ones are only upper bounds, and one is disputed. On the old cases, which are no test of the changes, it grew the metal in 19 of the 24 that did (RPBE in 4, and rev-vdW-DF2 in 2 if every adsorbate crowds every other), and wrongly in 3 of the 11 that didn't. It was off by 78 K (16%; +58 K) in 18 lowest reported temperatures of growth, against 47 K for guessing, and by 267 K (50%; +255 K) in 8 of decomposition, or 126 K (24%; +37 K) with graphite, against 86 K. Temperatures outside 50 to 650 °C count as those ends, and without graphite 9 of the 15 precursors didn't decompose below 650 °C. Most of the processes that grew the metal burn the ligands of Ru, Rh or Ir, and none confirms the model's growth from a chloride, or of a silicide or an aluminide.", "Against the tabulated enthalpies of 26 whole reactions of 12 precursors (halides, carbonyls and RuO₄), for each molecule of precursor, the mean absolute error was 1.57 eV (47% of the mean size) in rev-vdW-DF2, 1.59 (47%) in r²SCAN+rVV10, 1.94 (57%) in optB88-vdW and 1.76 (52%) in RPBE. Every one was too far uphill in every method, so the methods' spread doesn't show this error. VASP repeated three of them in all but RPBE, and was a further 0.05 to 0.36 eV uphill (2% to 13% of the error). In rev-vdW-DF2, 93 differences between them of over 0.3 eV (5.1 on average) were 15% off, and 95% had the right sign. So rev-vdW-DF2 missed our pass mark (0.5 eV and 15%). For 3 that burn two precursors' ligands, the mean absolute error was 5.53 eV (8.9% of the mean size) in rev-vdW-DF2, 4.46 (7.1%) in r²SCAN+rVV10, 5.67 (9.1%) in optB88-vdW and 4.88 (7.8%) in RPBE. So rev-vdW-DF2 missed our pass mark (the same).", "Against 15 barriers of small molecules on Ru, Rh, Ir and NiAl, derived from measurements (three are those of functionals that match molecular beams, one of them RPBE), the mean absolute error was 0.41 eV (46% of the mean size) in rev-vdW-DF2, 0.50 (55%) in r²SCAN+rVV10, 0.35 (39%) in optB88-vdW and 0.16 (18%) in RPBE. On average rev-vdW-DF2 put the 7 from the gas 0.56 eV (77%) too low, the 5 splittings on the surface 0.29 eV (31%) too low and the 3 recombinations 0.28 eV (22%) too high. In rev-vdW-DF2, 29 differences between them of over 0.2 eV (0.87 on average) were 58% off, and 86% had the right sign. So rev-vdW-DF2 missed our pass mark (0.2 eV and 25%, with differences under 50% off and 85% right in sign). RPBE met it. Trends between faces are barely tested. No measured case had a halogen, a precursor or a large ligand, or was on Mo or a silicide.", "Against 9 binding energies of H, O and small molecules on Ru, Rh and Ir, derived from measurements, the mean absolute error was 0.33 eV (29% of the mean size) in rev-vdW-DF2, 0.49 (43%) in r²SCAN+rVV10, 0.33 (29%) in optB88-vdW and 0.29 (25%) in RPBE. In rev-vdW-DF2, all of them were too strong. RPBE's error is mostly that of NH₃ and two alkanes, which it binds too weakly or not at all. In rev-vdW-DF2, 7 differences between them of over 0.2 eV (0.61 on average) were 25% off, and 100% had the right sign. So rev-vdW-DF2 missed our pass mark (0.2 eV and 25%, with differences under 50% off and 85% right in sign). Trends between faces are barely tested. No measured case had a halogen, a precursor or a large ligand, or was on Mo or a compound."], "this_network": {"fragments": 76, "steps": {"with a saddle": 103, "with no saddle on their lowest proposed path": 1, "with an estimated top": 2, "left out for want of a value": 1}, "layers": 16, "left_out": ["Ni(CH3CH(CH2)NCHCHNCH(CH3)CH3)* → Ni* + CH3CH(CH2)NCHCHNCH(CH3)CH3*"]}, "how_steps_are_given": "Each functional's list is the reaction energy and the barrier (electronic, in eV), and log10 of the rate constant per second at 200, 300 and 400 °C. All are for the bare face, and count from reactants that lie apart, so crowding changes them. A rate is the constant times each reactant's coverage, and a landing's is for one site at its dose's pressure. The bonds and the prefactor are rev-vdW-DF2's, and the prefactor goes with the electronic barrier at 300 °C. The lists of fastest steps rank only scissions, chosen transfers and desorption, and not additions or most other reverse steps, which may be faster.", "cycle": {"simulation": "rev-vdW-DF2's at 200 °C", "outcome": "self-limited growth, off the film's composition, with solid C favoured", "its last cycle's balance for each Ni atom, to two figures, without traces but with side reactions, which an endless supply of gas can make huge": "Ni(iPr-dad)2(g) + 0.67 Si3H8(g) → NiSi2(s) + 0.87 iPr-dad(g) + 1.1 CH3CHCH2(g) + 1.1 CH2CCH2(g) + 2.3 HCN(g) + 5 H2(g)", "route": "One closed route along that cycle's net flows, for one unit of NiSi2. Others run beside it, so its net reaction needn't be the balance.", "net": {"reaction": "Ni(iPr-dad)2(g) + 2/3 Si3H8(g) → NiSi2(s) + iPr-dad(g) + CH3CHCH2(g) + CH2CCH2(g) + 2 HCN(g) + 14/3 H2(g)", "electronic energy, and free energy at 200, 300 and 400 °C with each gas at 1 bar, in eV": {"rev-vdW-DF2": [4.96, -1.56, -2.73, -3.89], "r²SCAN+rVV10": [5.5, -1.02, -2.18, -3.35], "optB88-vdW": [5.17, -1.35, -2.51, -3.68], "RPBE": [3.29, -3.23, -4.39, -5.56]}, "agreement": "The functionals agree on the sign at 300 °C, where they differ by up to 2.21 eV, or 75% of its mean size.", "by_other_methods": {"about": "Enthalpy at 298 K, partly from measurement. The gases and the solid's free atoms are in each method, in Gaussians, with rev-vdW-DF2's vibrations. The atoms condense by their elements' measured enthalpies of sublimation (CRC Handbook, 2000), and a compound forms from its elements in rev-vdW-DF2. It has no spin–orbit coupling, whose lowering of a heavy atom would put deposition further downhill. No rate or simulation uses it. Against the tabulated enthalpies of 12 reductions of gaseous halides and oxides by H₂, the mean absolute error was 0.46 eV (20% of the mean size) in ωB97M-V, 0.55 (23%) in ωB97M(2) and 0.35 (15%) in CCSD(T). So ωB97M-V missed our pass mark (0.5 eV and 15%). On the 26 reactions by which the slabs' methods were checked, the mean absolute error was 0.72 eV (21% of the mean size) in ωB97M-V, 0.85 (25%) in ωB97M(2) and 0.32 (9.4%) in CCSD(T). On the 3 that burn ligands, the mean absolute error was 1.68 eV (2.7% of the mean size) in ωB97M-V, 1.68 (2.7%) in ωB97M(2) and 0.32 (2.1%) in CCSD(T) (on the 1 that gave a value). No scored case had Rh or Ir. The double hybrid ωB97M(2) can break down on Ni and Co complexes: it gives 4.0 eV for Ni(CO)4 → Ni + 4 CO, over twice CCSD(T)'s 1.9. No scored case had Co.", "enthalpy_at_25_°C_eV": {"ωB97M-V": 3.4, "ωB97M(2)": 3.71}}}, "doses": [{"dose": "Ni(iPr-dad)2", "sum": "Ni(iPr-dad)2(g) + 2 Si* → NiSi2(s) + iPr-dad(g) + CH2C(CH2)NC* + CH3CHCH2(g) + HCN(g) + 5/2 H2(g)", "steps": [{"step": "Ni(iPr-dad)2(g) → Ni(iPr-dad)2*", "rev-vdW-DF2": [-2.17, 0.0, 3.6, 3.6, 3.6], "r²SCAN+rVV10": [-2.9, 0.0, 3.6, 3.6, 3.6], "optB88-vdW": [-2.31, 0.0, 3.6, 3.6, 3.6], "RPBE": [0.31, 0.31, -6.8, -6.2, -5.7]}, {"step": "Ni(iPr-dad)2* → Ni(CH3CH(CH2)NCHCHNCH(CH3)CH3)(iPr-dad)* + H*", "rev-vdW-DF2": [-0.94, 0.95, 3.3, 4.9, 6.1], "r²SCAN+rVV10": [-0.75, 1.05, 2.3, 4.1, 5.4], "optB88-vdW": [-0.8, 1.01, 2.7, 4.4, 5.7], "RPBE": [-0.04, 0.89, 4.0, 5.5, 6.6], "bonds_at_the_saddle": "C–H 1.73 Å", "log10_prefactor": 13.3}, {"step": "Ni(CH3CH(CH2)NCHCHNCH(CH3)CH3)(iPr-dad)* → Ni(iPr-dad)* + CH3CH(CH2)NCHCHNCH(CH3)CH3*", "rev-vdW-DF2": [-0.7, 0.34, 10.0, 10.7, 11.2], "r²SCAN+rVV10": [-0.8, 0.44, 9.0, 9.8, 10.4], "optB88-vdW": [-0.5, 0.32, 10.3, 10.9, 11.4], "RPBE": [-0.93, 0.1, 12.6, 12.8, 13.0], "bonds_at_the_saddle": "Ni–N 3.01 Å", "log10_prefactor": 13.7}, {"step": "Ni(iPr-dad)* → Ni* + iPr-dad*", "rev-vdW-DF2": [0.12, 0.51, 7.6, 8.6, 9.3], "r²SCAN+rVV10": [0.15, 0.66, 6.0, 7.3, 8.2], "optB88-vdW": [0.07, 0.36, 9.1, 9.8, 10.3], "RPBE": [0.19, 0.19, 10.8, 11.2, 11.5], "bonds_at_the_saddle": "Ni–C 2.92 Å", "log10_prefactor": 13.0}, {"step": "CH3CH(CH2)NCHCHNCH(CH3)CH3* → CH3CH(CH3)NCHCHNC(CH2)CH3* + H*", "rev-vdW-DF2": [-0.37, 0.68, 6.7, 7.7, 8.4], "r²SCAN+rVV10": [-0.46, 0.56, 7.9, 8.7, 9.3], "optB88-vdW": [-0.23, 0.88, 4.6, 6.0, 6.9], "RPBE": [0.0, 1.08, 2.4, 4.1, 5.4], "bonds_at_the_saddle": "C–H 1.59 Å", "log10_prefactor": 13.7}, {"step": "iPr-dad* → iPr-dad(g)", "rev-vdW-DF2": [2.68, 2.68, -7.9, -3.1, 0.3], "r²SCAN+rVV10": [3.12, 3.12, -12.6, -7.0, -3.0], "optB88-vdW": [2.63, 2.63, -7.4, -2.7, 0.6], "RPBE": [0.35, 0.35, 13.0, 13.1, 13.1], "log10_prefactor": 20.4}, {"step": "CH3CH(CH3)NCHCHNC(CH2)CH3* → CH3CH(CH3)NCHCNC(CH2)CH3* + H*", "rev-vdW-DF2": [0.28, 0.87, 6.7, 8.1, 9.1], "r²SCAN+rVV10": [0.37, 0.99, 5.3, 7.0, 8.2], "optB88-vdW": [0.2, 0.81, 7.2, 8.6, 9.5], "RPBE": [-0.32, 0.27, 13.0, 13.1, 13.1], "bonds_at_the_saddle": "C–H 1.50 Å", "log10_prefactor": 15.7}, {"step": "CH3CH(CH3)NCHCNC(CH2)CH3* → CH3CH(CH2)NCHCNC(CH2)CH3* + H*", "rev-vdW-DF2": [0.44, 0.84, 4.1, 5.4, 6.4], "r²SCAN+rVV10": [0.38, 0.79, 4.7, 5.9, 6.7], "optB88-vdW": [0.63, 1.06, 1.7, 3.4, 4.7], "RPBE": [1.05, 1.42, -2.1, 0.3, 2.0], "bonds_at_the_saddle": "C–H 1.64 Å", "log10_prefactor": 12.8}, {"step": "CH3CH(CH2)NCHCNC(CH2)CH3* → CH3C(CH2)NCCHN* + CH3CHCH2*", "rev-vdW-DF2": [-0.38, 1.19, 2.1, 4.3, 5.8], "r²SCAN+rVV10": [-0.41, 1.2, 2.1, 4.2, 5.8], "optB88-vdW": [-0.46, 1.1, 3.1, 5.1, 6.5], "RPBE": [-0.77, 1.05, 3.6, 5.5, 6.9], "bonds_at_the_saddle": "N–C 2.20 Å", "log10_prefactor": 14.8}, {"step": "CH3C(CH2)NCCHN* → CH2C(CH2)NCCHN* + H*", "rev-vdW-DF2": [0.24, 0.72, 6.0, 7.2, 8.0], "r²SCAN+rVV10": [0.22, 0.69, 6.4, 7.5, 8.2], "optB88-vdW": [0.3, 0.81, 5.1, 6.4, 7.3], "RPBE": [0.36, 0.86, 4.6, 6.0, 6.9], "bonds_at_the_saddle": "C–H 1.61 Å", "log10_prefactor": 13.5}, {"step": "CH2C(CH2)NCCHN* → CH2C(CH2)NC* + HCN*", "rev-vdW-DF2": [0.23, 1.15, 2.3, 4.4, 5.8], "r²SCAN+rVV10": [0.15, 1.18, 2.0, 4.1, 5.6], "optB88-vdW": [0.29, 1.23, 1.5, 3.7, 5.3], "RPBE": [0.19, 1.16, 2.2, 4.3, 5.8], "bonds_at_the_saddle": "C–C 1.93 Å", "log10_prefactor": 14.5}, {"step": "CH3CHCH2* → CH3CHCH2(g)", "rev-vdW-DF2": [1.38, 1.38, 3.0, 5.4, 7.0], "r²SCAN+rVV10": [1.55, 1.55, 1.2, 3.9, 5.8], "optB88-vdW": [1.37, 1.37, 3.1, 5.5, 7.1], "RPBE": [0.62, 0.62, 11.1, 12.1, 12.7], "log10_prefactor": 17.5}, {"step": "HCN* → HCN(g)", "rev-vdW-DF2": [1.32, 1.32, 2.8, 5.1, 6.8], "r²SCAN+rVV10": [1.52, 1.52, 0.7, 3.4, 5.3], "optB88-vdW": [1.23, 1.23, 3.7, 5.9, 7.4], "RPBE": [0.69, 0.69, 9.5, 10.6, 11.5], "log10_prefactor": 16.7}, {"step": "2 H* → H2*", "times": "5/2", "rev-vdW-DF2": [-0.04, 0.4, 9.3, 10.1, 10.7], "r²SCAN+rVV10": [-0.05, 0.37, 9.7, 10.4, 10.9], "optB88-vdW": [-0.09, 0.4, 9.4, 10.2, 10.7], "RPBE": [-0.01, 0.47, 8.7, 9.6, 10.2], "bonds_at_the_saddle": "H–H 1.59 Å", "log10_prefactor": 13.7}, {"step": "H2* → H2(g)", "times": "5/2", "rev-vdW-DF2": [0.58, 0.58, 9.0, 9.9, 10.6], "r²SCAN+rVV10": [0.73, 0.73, 7.4, 8.6, 9.5], "optB88-vdW": [0.52, 0.52, 9.7, 10.5, 11.1], "RPBE": [0.37, 0.37, 11.2, 11.7, 12.1], "log10_prefactor": 15.0}, {"step": "Ni* → Ni(s)", "reaction_energy_eV": {"rev-vdW-DF2": -0.06, "r²SCAN+rVV10": -0.2, "optB88-vdW": -0.02, "RPBE": 0.08}}, {"step": "1/2 Ni(s) + Si* → 1/2 NiSi2(s)", "times": "2", "reaction_energy_eV": {"rev-vdW-DF2": -0.05, "r²SCAN+rVV10": -0.16, "optB88-vdW": -0.03, "RPBE": 0.04}}]}, {"dose": "Si3H8", "sum": "CH2C(CH2)NC* + 2/3 Si3H8(g) → CH2CCH2(g) + HCN(g) + 13/6 H2(g) + 2 Si*", "steps": [{"step": "CH2C(CH2)NC* → CH2CCH2* + CN*", "rev-vdW-DF2": [0.07, 1.39, -0.2, 2.3, 4.0], "r²SCAN+rVV10": [-0.02, 1.46, -1.0, 1.6, 3.5], "optB88-vdW": [0.11, 1.32, 0.5, 2.9, 4.5], "RPBE": [0.05, 1.3, 0.7, 3.1, 4.7], "bonds_at_the_saddle": "N–C 2.20 Å", "log10_prefactor": 14.5}, {"step": "Si3H8(g) → Si3H8*", "times": "2/3", "rev-vdW-DF2": [-3.5, 0.0, 4.9, 4.9, 4.8], "r²SCAN+rVV10": [-3.94, 0.0, 4.9, 4.9, 4.8], "optB88-vdW": [-3.22, 0.0, 4.9, 4.9, 4.8], "RPBE": [-2.22, 0.0, 4.9, 4.9, 4.8]}, {"step": "Si3H8* → SiH3SiH2SiH2* + H*, with no saddle by assumption", "times": "2/3", "note": "Many starts of Si3H8* fell apart as they relaxed on the learned potential PET-MAD, so the simulation lets it split and rejoin with no saddle, beside any path that has one. DFT didn't test that.", "reaction_energy_eV": {"rev-vdW-DF2": -0.68, "r²SCAN+rVV10": -0.74, "optB88-vdW": -0.48, "RPBE": -0.65}}, {"step": "SiH3SiH2SiH2* → SiH2SiH2* + SiH3*", "times": "2/3", "rev-vdW-DF2": [-0.64, 0.18, 10.9, 11.2, 11.4], "r²SCAN+rVV10": [-0.84, 0.11, 11.6, 11.8, 11.9], "optB88-vdW": [-0.59, 0.23, 10.3, 10.7, 11.0], "RPBE": [-0.49, 0.28, 9.8, 10.3, 10.6], "bonds_at_the_saddle": "Si–Si 3.46 Å", "log10_prefactor": 12.7}, {"step": "CH2CCH2* → CH2CCH2(g)", "rev-vdW-DF2": [1.75, 1.75, -0.7, 2.4, 4.6], "r²SCAN+rVV10": [1.97, 1.97, -3.0, 0.5, 2.9], "optB88-vdW": [1.63, 1.63, 0.6, 3.5, 5.5], "RPBE": [0.88, 0.88, 8.6, 10.1, 11.1], "log10_prefactor": 17.8}, {"step": "SiH2SiH2* → 2 SiH2*", "times": "2/3", "rev-vdW-DF2": [0.06, 0.53, 7.5, 8.4, 9.1], "r²SCAN+rVV10": [-0.06, 0.48, 7.9, 8.8, 9.4], "optB88-vdW": [0.18, 0.58, 7.0, 8.0, 8.8], "RPBE": [0.16, 0.58, 7.0, 8.0, 8.8], "bonds_at_the_saddle": "Si–Si 2.90 Å", "log10_prefactor": 13.1}, {"step": "SiH3* → SiH2* + H*", "times": "2/3", "rev-vdW-DF2": [0.37, 0.37, 9.9, 10.5, 11.0], "r²SCAN+rVV10": [0.43, 0.43, 9.4, 10.1, 10.7], "optB88-vdW": [0.39, 0.41, 9.6, 10.3, 10.8], "RPBE": [0.35, 0.37, 9.9, 10.5, 11.0], "bonds_at_the_saddle": "Si–H 2.37 Å", "log10_prefactor": 13.8}, {"step": "SiH2* → SiH* + H*", "times": "2", "rev-vdW-DF2": [0.03, 0.34, 10.3, 10.8, 11.2], "r²SCAN+rVV10": [0.02, 0.41, 9.5, 10.2, 10.7], "optB88-vdW": [0.06, 0.37, 9.9, 10.5, 10.9], "RPBE": [-0.06, 0.3, 10.6, 11.1, 11.5], "bonds_at_the_saddle": "Si–H 2.30 Å", "log10_prefactor": 13.8}, {"step": "SiH* → Si* + H*", "times": "2", "rev-vdW-DF2": [-0.02, 0.22, 11.4, 11.7, 12.0], "r²SCAN+rVV10": [0.17, 0.29, 10.7, 11.1, 11.5], "optB88-vdW": [0.01, 0.29, 10.7, 11.2, 11.5], "RPBE": [-0.05, 0.37, 9.9, 10.5, 10.9], "bonds_at_the_saddle": "Si–H 1.91 Å", "log10_prefactor": 13.7}, {"step": "CN* + H* → HCN*", "rev-vdW-DF2": [0.21, 0.71, 5.7, 7.1, 8.0], "r²SCAN+rVV10": [0.29, 0.7, 5.9, 7.2, 8.1], "optB88-vdW": [0.2, 0.74, 5.4, 6.8, 7.8], "RPBE": [0.25, 0.76, 5.3, 6.7, 7.7], "bonds_at_the_saddle": "C–H 1.58 Å", "log10_prefactor": 13.3}, {"step": "HCN* → HCN(g)", "values": "as above"}, {"step": "2 H* → H2*", "times": "13/6", "values": "as above"}, {"step": "H2* → H2(g)", "times": "13/6", "values": "as above"}]}]}, "competing_reactions": {"fastest_steps_of_each_reactant_and_ligand": {"Ni(iPr-dad)2*": [{"step": "Ni(iPr-dad)2* → Ni(CH3CH(CH2)NCHCHNCH(CH3)CH3)(iPr-dad)* + H*", "values": "as above"}, {"step": "Ni(iPr-dad)2* → Ni(iPr-dad)* + iPr-dad*", "rev-vdW-DF2": [-2.4, 1.0, 1.7, 3.7, 5.0], "r²SCAN+rVV10": [-2.36, 1.15, 0.1, 2.4, 3.9], "optB88-vdW": [-2.04, 0.97, 2.0, 3.9, 5.2], "RPBE": [-1.59, 1.26, -1.1, 1.3, 3.0], "bonds_at_the_saddle": "Ni–N 2.58 Å", "log10_prefactor": 12.4}, {"step": "Ni(iPr-dad)2* → Ni(iPr-dad)2(g)", "rev-vdW-DF2": [2.17, 2.17, -3.0, 1.0, 3.8], "r²SCAN+rVV10": [2.9, 2.9, -10.8, -5.4, -1.7], "optB88-vdW": [2.31, 2.31, -4.5, -0.2, 2.7], "RPBE": [-0.31, 0.0, 13.0, 13.1, 13.1], "log10_prefactor": 20.1}], "Si3H8*": [{"step": "Si3H8* → SiH3SiH2* + SiH3*", "note": "Its lowest proposed path had no saddle. Any further barrier is the height of a pose on that path over the lowest one.", "rev-vdW-DF2": [-1.29, 0.0, 13.0, 13.1, 13.1], "r²SCAN+rVV10": [-1.56, 0.0, 13.0, 13.1, 13.1], "optB88-vdW": [-1.07, 0.0, 13.0, 13.1, 13.1], "RPBE": [-1.13, 0.0, 13.0, 13.1, 13.1], "log10_prefactor": 13.1}, {"step": "Si3H8* → SiH3SiH2SiH2* + H*", "rev-vdW-DF2": [-0.68, 0.02, 13.0, 13.1, 13.1], "r²SCAN+rVV10": [-0.74, 0.02, 13.0, 13.1, 13.1], "optB88-vdW": [-0.48, 0.03, 12.9, 13.0, 13.0], "RPBE": [-0.65, 0.03, 13.0, 13.0, 13.0], "bonds_at_the_saddle": "Si–H 2.10 Å", "log10_prefactor": 13.3}, {"step": "Si3H8* → SiH3SiHSiH3* + H*", "rev-vdW-DF2": [-0.78, 0.49, 8.8, 9.7, 10.3], "r²SCAN+rVV10": [-0.99, 0.52, 8.5, 9.4, 10.1], "optB88-vdW": [-0.46, 0.48, 8.9, 9.8, 10.4], "RPBE": [-0.66, 0.29, 10.9, 11.4, 11.8], "bonds_at_the_saddle": "Si–H 2.59 Å", "log10_prefactor": 14.0}, {"step": "Si3H8* → Si3H8(g)", "rev-vdW-DF2": [3.5, 3.5, -18.2, -11.7, -7.2], "r²SCAN+rVV10": [3.94, 3.94, -22.9, -15.6, -10.5], "optB88-vdW": [3.22, 3.22, -15.2, -9.2, -5.1], "RPBE": [2.22, 2.22, -4.6, -0.5, 2.4], "log10_prefactor": 19.0}], "iPr-dad*": [{"step": "iPr-dad* → CH3CH(CH2)NCHCHNCH(CH3)CH3* + H*", "rev-vdW-DF2": [0.76, 1.18, 0.9, 2.9, 4.3], "r²SCAN+rVV10": [0.81, 1.36, -1.0, 1.3, 2.9], "optB88-vdW": [0.74, 1.15, 1.2, 3.1, 4.5], "RPBE": [0.62, 1.18, 0.9, 2.9, 4.3], "bonds_at_the_saddle": "C–H 1.66 Å", "log10_prefactor": 13.2}, {"step": "iPr-dad* → iPr-dad(g)", "values": "as above"}]}, "the_precursor_alone": {"about": "One dose and purge of the precursor on the clean face at 400 °C, in rev-vdW-DF2's simulation.", "gases_given_off_less_taken_up_per_nm2": {"H2(g)": 11, "HCN(g)": 5.1, "Ni(iPr-dad)2(g)": -1.7, "CH3CHCH2(g)": 1.4, "CH2CCH2(g)": 1.3, "iPr-dad(g)": 0.88, "C2H2(g)": 0.14}, "left_on_each_nm2": {"C2*": 3.5, "Ni*": 0.1}, "one_of_its_routes": "12/7 Ni2Si(s) + Ni(iPr-dad)2(g) → 1/7 Ni31Si12(s) + 2 iPr-dad(g)", "steps": [{"step": "Ni(iPr-dad)2(g) → Ni(iPr-dad)2*", "values": "as above"}, {"step": "Ni(iPr-dad)2* → Ni(iPr-dad)* + iPr-dad*", "values": "as above"}, {"step": "Ni(iPr-dad)* → Ni* + iPr-dad*", "values": "as above"}, {"step": "iPr-dad* → iPr-dad(g)", "times": "2", "values": "as above"}, {"step": "Ni* → Ni(s)", "values": "as above"}, {"step": "31/7 Ni2Si(s) → 2/7 Ni31Si12(s) + Si*", "times": "0.3871", "reaction_energy_eV": {"rev-vdW-DF2": 0.79, "r²SCAN+rVV10": 0.94, "optB88-vdW": 0.69, "RPBE": 0.68}}, {"step": "Ni(s) + Si* → NiSi(s)", "reaction_energy_eV": {"rev-vdW-DF2": -0.54, "r²SCAN+rVV10": -0.59, "optB88-vdW": -0.5, "RPBE": -0.42}}, {"step": "31/19 NiSi(s) → 1/19 Ni31Si12(s) + Si*", "times": "0.6129", "reaction_energy_eV": {"rev-vdW-DF2": 0.09, "r²SCAN+rVV10": 0.13, "optB88-vdW": 0.09, "RPBE": -0.04}}]}, "by_thermodynamics": {"about": "Each reactant's most favourable overall reaction by itself or with the film, whatever its rate, among the calculated solids and this network's gases, by rev-vdW-DF2's free energy at 300 °C.", "Ni(iPr-dad)2": {"reaction": "15 Ni2Si(s) + Ni(iPr-dad)2(g) → Ni31Si12(s) + Si3N4(s) + 8 C(s) + 8 CH4(g)", "electronic energy, and free energy at 200, 300 and 400 °C with each gas at 1 bar, in eV": {"rev-vdW-DF2": [-9.31, -14.12, -14.98, -15.81], "r²SCAN+rVV10": [-10.13, -14.93, -15.79, -16.63], "optB88-vdW": [-10.22, -15.02, -15.88, -16.72], "RPBE": [-8.78, -13.59, -14.44, -15.28]}, "agreement": "The functionals agree on the sign at 300 °C, where they differ by up to 1.44 eV, or 9% of its mean size."}, "Si3H8": {"reaction": "3 Ni2Si(s) + Si3H8(g) → 6 NiSi(s) + 4 H2(g)", "electronic energy, and free energy at 200, 300 and 400 °C with each gas at 1 bar, in eV": {"rev-vdW-DF2": [-1.95, -3.32, -3.57, -3.83], "r²SCAN+rVV10": [-1.71, -3.09, -3.33, -3.59], "optB88-vdW": [-1.64, -3.01, -3.25, -3.51], "RPBE": [-1.15, -2.53, -2.77, -3.03]}, "agreement": "The functionals agree on the sign at 300 °C, where they differ by up to 0.80 eV, or 25% of its mean size."}}, "decomposition_in_the_gas": {"method": "Single points in Gaussian bases in our DFT code, on PBE0-D3(BJ) structures, for the single steps that a search with the learned potential OrbMol-v2 found likeliest. Saddles have transition-state theory's rates, and bonds that break without one a ceiling, from rejoining at every collision. The rates are for 10 Pa of the vapour in 100 Pa of N2, and are forward ones alone, so less is lost where the products rejoin. Surfaces, chains and routes of several steps aren't counted, and can be far faster. Against 5 measured rates of silanes' and aluminium alkyls' eliminations at high pressure, the rates were off by a mean factor of 18.1 in ωB97M-V, 19.8 in PBE0-D3(BJ) and 86.0 in r²SCAN-D4. As free-energy barriers, in ωB97M-V, 8 differences between them of over 0.2 eV (0.68 on average) were 29% off, and 100% had the right sign. So ωB97M-V missed our pass mark (tenfold, with differences under 50% off and 85% right in sign). No transition metal's rate was checked, nor the slowing at low pressure. These rates aren't in the simulation.", "Ni(iPr-dad)2": {"fastest_at_400_°C": "Ni(iPr-dad)2 → Ni(iPr-dad) + iPr-dad", "doubts": ["Some of these results are doubtful; see the notes after them."], "log10 of a ceiling on the calculated channels' forward rate per second at 200, 300 and 400 °C": {"ωB97M-V": [-4.8, -0.2, 3.0], "PBE0-D3(BJ)": [-4.6, -0.4, 2.6], "r²SCAN-D4": [-3.1, 0.8, 3.5], "ωB97M(2)": [-3.0, 1.3, 4.3]}, "notes_on_the_results": {"doubts": ["The fastest channel, Ni(iPr-dad)2 → Ni(iPr-dad) + iPr-dad, needs a change of spin, so its real rate may be lower by many powers of ten."]}}, "Si3H8": {"fastest_at_400_°C": "Si3H8 → SiH3SiH + SiH4", "log10 of a ceiling on the calculated channels' forward rate per second at 200, 300 and 400 °C": {"ωB97M-V": [-6.4, -2.3, 0.6], "PBE0-D3(BJ)": [-8.8, -4.2, -1.2], "r²SCAN-D4": [-8.9, -4.2, -1.1], "ωB97M(2)": [-6.9, -2.7, 0.2], "CCSD(T)": [-7.0, -2.7, 0.2]}}}}, "simulated_growth": {"about": "Simulated every 25 °C. Growth is the metal's atoms a nm² in the last cycle, and counts from 0.15. It's unlimited, as in chemical vapour deposition, if it's over 30 or if a dose of the precursor by itself still deposits over a quarter as much after 200 to 1,900 s of it, on the shared steps, which lack any traps or routes that this cycle's add. That deposit may then still be changing, by tenfold or more. What one reactant deposits otherwise is named at about that share, and etching is a net loss of the metal. Such rates assume an endless supply of gas. Self-limited growth needn't be saturated, since the cycle may clear the residues that stop a reactant by itself. A window is where growth is self-limited, the metal's share of the deposit is within 9 at.% of the film's, the precursor doesn't go on depositing with its residues, and no foreign solid is named. One is named only if it's favoured at the end of every dose (in unlimited growth, of the precursor's), among the elements and the incomplete set of compounds, nearly all binary, that were calculated. The face also has to hold over one atom a nm² of each of its foreign elements, even if only in whole ligands, so a solid may be favoured within a window too. Of several, the one that gains most for each of its atoms is named, though another may be more stable. Where the cycles swing, and no solid passes that test in all of them, one that passes it in over half of them is named. Wherever growth passed those tests as self-limited, up to five cycles were also run with the precursor's dose 100 times as long, and likewise with that of any co-reactant with Al or Zn. The precursor's part of a deposit is its metal, and that co-reactant's is all the rest. Unless that part was then under 4.5 atoms a nm², or under 7.5 times the usual growth, whole runs followed with the dose 10 and 100 times as long, and one that swings gives its mean. A rise from one length to the next is steep if each usual dose's length adds over 0.15 atoms a nm², and over a quarter of the usual growth. Growth doesn't count as self-limited where that part passes 45 atoms a nm² (80 for the precursor on a metal, with a co-reactant of Si or B, or with one of Al or Zn where the precursor alone deposits under 0.15) with or after a steep rise, even if it then levels off. Where the hundredfold dose gave under 45, but over 13.5 and over 22.5 times the usual growth, a dose 1,000 times as long was run too, which counts only if its own rise is steep. All those runs start from the clean face, which a longer dose can poison sooner, so a rise can be missed. The amounts are given up to 400 °C, and not for the further runs. All four functionals put every checked deposition from a halide, a carbonyl or RuO4 too far uphill, by about half of its enthalpy's mean size, so a lack of growth, or etching, may be false even where they agree.", "doubt": "Any metal from the precursor by itself grows at this compound face's rates, though it would soon cover the face, so such growth may be false. At 250 to 275 °C in optB88-vdW the deposit rises in step with the precursor's dose, though the precursor alone deposits almost nothing. That run has only the shared steps, and may crowd the precursor's own O, N or Si differently, so either result may be false. The precursor's carbon has no sink in the model's main runs, so any that stays shuts the face, and limits the growth by assumption. A lack of deposition by the precursor alone, or a window's upper end, is therefore no sign that it's stable. In the other limit, if its carbon can also become graphite with no barrier, which may be too easy, the precursor alone first goes on depositing at 225 °C in rev-vdW-DF2. Only bare C atoms and chains become graphite, so any other fragments can jam the face, and delay that by over 100 K. Growth counts as self-limited at 425 to 650 °C in r²SCAN+rVV10, though it's unlimited at a lower temperature. Only thresholds tell the two apart, so it may still rise in step with the dose. At 225 to 250 °C in optB88-vdW the cycles don't settle, but swing, and their mean is given. Such swings need the model's uniform layer, and may not be real. Near or below the simulated amounts of Si*, DFT's layers rebuild the face or react, so their saturation is unsure, and a real face may go on reacting.", "rev-vdW-DF2": {"outcomes": {"50 to 175 °C": "no growth of Ni2Si, with solid C favoured", "200 °C": "self-limited growth, off the film's composition, with solid C favoured", "225 °C": "unlimited growth, off the film's composition, with solid C favoured; the precursor by itself deposits more if its residues can form Ni3C (which is unstable to its elements at 300 °C, and so stands for an impure film)", "250 °C": "no growth of Ni2Si, with solid C favoured; the precursor by itself deposits more if its residues can form Ni3C (which is unstable to its elements at 300 °C, and so stands for an impure film)", "275 to 650 °C": "no growth of Ni2Si, with solid C favoured"}, "°C": [100, 150, 200, 250, 300, 350, 400], "Ni in a cycle": [0, 0, 0.18, 0, 0, 0, 0], "Si in a cycle": [0.0058, 0.0065, 0.36, 0, 0, 0, 0], "Ni from the precursor alone, with no sink for its carbon": [0, 0.0087, 0.014, 0.0081, 0, 0, 0], "the same if its residues can form solids": [0, 0.0087, 0.015, 0.81, 0, 0, 0], "Ni from the precursor alone, if its residues can form solids, and its carbon graphite, with no barrier": [0, 0.0087, 0.014, 1.5, 6.4, 20, 46], "still_changing_in_the_last_cycle": "125 to 150, 250 and 475 to 625 °C", "earlier_cycles_that_did_grow_where_the_last_doesn't,_if_ten_or_more": {"250 °C": 57, "275 °C": 24, "300 °C": 14}, "C left in broken ligands by its first dose": [6.0, 10, 10, 5.5, 4.2, 8.7, 7.0], "at_175_°C_where_the_cycles_give_no_growth": {"left_on_each_nm2": {"Si*": 15, "CH2C(CH2)NC*": 2.5, "CH2CN*": 0.32, "C2*": 0.29}, "most_limiting_step": "CH2C(CH2)NC* → CH2CCH2* + CN*, in the dose and purge of Si3H8. Its barrier on the bare face is 1.39 eV. Made ten times faster both ways, it raises the growth a few cycles later from 0.022 to 0.11, the most of 24 tried that pile up no residue. Over the last 20 of 200 more cycles the mean growth is 0.12 with that haste, and 0.021 without."}}, "r²SCAN+rVV10": {"outcomes": {"50 to 75 °C": "no growth of Ni2Si, with solid SiC favoured", "100 to 225 °C": "no growth of Ni2Si, with solid C favoured", "250 °C": "self-limited growth, off the film's composition, with solid C favoured", "275 °C": "unlimited growth, off the film's composition, with solid C favoured", "300 °C": "unlimited growth, off the film's composition, with solid C favoured; the precursor by itself deposits more if its residues can form Ni3C (which is unstable to its elements at 300 °C, and so stands for an impure film)", "325 to 400 °C": "no growth of Ni2Si, with solid C favoured", "425 to 625 °C": "self-limited growth, off the film's composition, with solid C favoured", "650 °C": "self-limited growth, off the film's composition, with solid C favoured; the precursor by itself deposits more if its residues can form Ni3C (which is unstable to its elements at 300 °C, and so stands for an impure film)"}, "°C": [100, 150, 200, 250, 300, 350, 400], "Ni in a cycle": [0, 0, 0.0051, 0.53, 2.5, 0.01, 0.033], "Si in a cycle": [0, 0, 0.01, 1.1, 5.0, 0.02, 0.066], "Ni from the precursor alone, with no sink for its carbon": [0, 0, 0, 0.13, 2.1, 0, 0], "the same if its residues can form solids": [0, 0, 0, 0.13, 2.6, 0, 0], "Ni from the precursor alone, if its residues can form solids, and its carbon graphite, with no barrier": [0, 0, 0, 0.16, 3.5, 20, 230], "earlier_cycles_that_did_grow_where_the_last_doesn't,_if_ten_or_more": {"325 °C": 20, "400 °C": 13}, "C left in broken ligands by its first dose": [5.9, 11, 13, 12, 7.6, 11, 15], "at_225_°C_where_the_cycles_give_no_growth": {"left_on_each_nm2": {"Si*": 15, "CH2C(CH2)NC*": 2.5, "CH2CN*": 0.54, "C2*": 0.44}, "most_limiting_step": "CH2C(CH2)NC* → CH2CCH2* + CN*, in the dose and purge of Si3H8. Its barrier on the bare face is 1.46 eV. Made ten times faster both ways, it raises the growth a few cycles later from 0.061 to 0.25, the most of 32 tried that pile up no residue. Over the last 20 of 200 more cycles the mean growth is 0.27 with that haste, and 0.062 without."}}, "optB88-vdW": {"outcomes": {"50 to 150 °C": "no growth of Ni2Si, with solid C favoured", "175 °C": "self-limited growth, off the film's composition, with solid C favoured", "200 °C": "unlimited growth, off the film's composition, with solid C favoured", "225 °C": "no growth of Ni2Si, with solid C favoured", "250 °C": "growth, off the film's composition, with solid C favoured; the deposit rises steeply with a longer dose of Ni(iPr-dad)2, to several layers", "275 °C": "growth, off the film's composition, with solid C favoured; a dose converts or removes nearly all of the main solid within reach, so the amounts may depend on that assumed depth; the deposit rises steeply with a longer dose of Ni(iPr-dad)2, to several layers", "300 °C": "unlimited growth, off the film's composition, with solid C favoured; a dose converts or removes nearly all of the main solid within reach, so the amounts may depend on that assumed depth", "325 to 400 °C": "unlimited growth, off the film's composition, with solid C favoured", "425 °C": "unlimited growth, off the film's composition, with solid C favoured; the precursor by itself deposits more if its residues can form Ni3C (which is unstable to its elements at 300 °C, and so stands for an impure film)", "450 to 500 °C": "unlimited growth, off the film's composition, with solid C favoured; a dose converts or removes nearly all of the main solid within reach, so the amounts may depend on that assumed depth; the precursor by itself deposits more if its residues can form Ni3C (which is unstable to its elements at 300 °C, and so stands for an impure film)", "525 °C": "unlimited growth, off the film's composition, with solid C favoured; the precursor by itself deposits more if its residues can form Ni3C (which is unstable to its elements at 300 °C, and so stands for an impure film)", "550 to 575 °C": "unlimited growth, off the film's composition, with solid C favoured", "600 to 650 °C": "unlimited growth, off the film's composition, with solid C favoured; the precursor by itself deposits more if its residues can form Ni3C (which is unstable to its elements at 300 °C, and so stands for an impure film)"}, "°C": [100, 150, 200, 250, 300, 350, 400], "Ni in a cycle": [0, 0.024, 0.59, 0.47, 43, 160, 250], "Si in a cycle": [0, 0.048, 1.2, 0.93, 87, 330, 510], "Ni from the precursor alone, with no sink for its carbon": [0.0063, 0, 0.29, 0, 0, 160, 250], "Ni from the precursor alone, if its residues can form solids, and its carbon graphite, with no barrier": [0.0063, 0, 0.21, 0, 0, 180, 350], "atoms a nm² in a cycle with longer doses of Ni(iPr-dad)2": {"250 °C": {"times as long": [1, 10, 100], "Ni": [0.47, 8.1, 120], "Si": [0.93, 16, 250]}, "275 °C": {"times as long": [1, 10, 100], "Ni": [14, 120, 990], "Si": [27, 230, 2000]}}, "still_changing_in_the_last_cycle": "75 and 175 to 200 °C", "where_the_layer_swings_from_cycle_to_cycle_so_that_the_last_ones'_mean_is_given": "225 to 250 °C", "C left in broken ligands by its first dose": [5.6, 11, 11, 8.3, 3.6, 2.5, 2.7], "at_150_°C_where_the_cycles_give_no_growth": {"left_on_each_nm2": {"Si*": 15, "CH2C(CH2)NC*": 2.4, "CH2CN*": 0.26, "CH2C(CH2)NCCHN*": 0.24}, "most_limiting_step": "CH2C(CH2)NC* → CH2CCH2* + CN*, in the dose and purge of Si3H8. Its barrier on the bare face is 1.32 eV. Made ten times faster both ways, it raises the growth a few cycles later from 0.024 to 0.079, the most of 23 tried that pile up no residue. Over the last 20 of 200 more cycles the mean growth is 0.076 with that haste, and 0.021 without."}}, "RPBE": {"outcomes": {"50 to 650 °C": "no growth of Ni2Si"}, "°C": [100, 150, 200, 250, 300, 350, 400], "Ni in a cycle": [0, 0, 0, 0, 0, 0, 0], "Si in a cycle": [0, 0, 0, 0, 0, 0, 0], "Ni from the precursor alone, with no sink for its carbon": [0, 0, 0, 0, 0, 0, 0], "Ni from the precursor alone, if its residues can form solids, and its carbon graphite, with no barrier": [0, 0, 0, 0, 0, 0, 0], "C left in broken ligands by its first dose": [0, 0, 0, 0, 0, 0, 0], "at_400_°C_where_the_cycles_give_no_growth": {"left_on_each_nm2": {"Si*": 15}}}, "rev-vdW-DF2, if every adsorbate crowds every other": {"50 to 325 °C": "no growth of Ni2Si", "350 °C": "no growth of Ni2Si; the precursor by itself deposits more if its residues can form Ni3C (which is unstable to its elements at 300 °C, and so stands for an impure film)", "375 to 500 °C": "no growth of Ni2Si", "525 to 600 °C": "no growth of Ni2Si; the precursor by itself deposits more if its residues can form Ni3C (which is unstable to its elements at 300 °C, and so stands for an impure film)", "625 to 650 °C": "no growth of Ni2Si"}}, "one_simulated_cycle": {"about": "Cycle 100 of rev-vdW-DF2's simulation at 200 °C, on each nm². Only the largest amounts are given.", "doses": [{"dose": "Ni(iPr-dad)2", "gases_given_off_less_taken_up": {"H2(g)": 0.4, "HCN(g)": 0.25, "Ni(iPr-dad)2(g)": -0.18, "iPr-dad(g)": 0.16, "CH3CHCH2(g)": 0.11, "CH2CCH2(g)": 0.057}, "left_after_its_purge": {"Si*": 15, "CH2C(CH2)NC*": 1.4, "C2*": 1.2, "CHC*": 0.48, "CH2CN*": 0.18, "CH3CH(CH2)NCHCNC(CH2)CH2*": 0.18}, "change_in_solids": {"NiSi2(s)": 0.17}}, {"dose": "Si3H8", "gases_given_off_less_taken_up": {"H2(g)": 0.49, "HCN(g)": 0.15, "CH2CCH2(g)": 0.15, "Si3H8(g)": -0.12, "CH3CHCH2(g)": 0.087}, "left_after_its_purge": {"Si*": 15, "CH2C(CH2)NC*": 1.4, "C2*": 1.3, "CHC*": 0.44, "CN*": 0.24, "CH2CN*": 0.17}, "change_in_solids": {}}]}, "simulated_window_up_to_400_°C": {"rev-vdW-DF2": "none", "r²SCAN+rVV10": "none", "optB88-vdW": "none", "RPBE": "none", "agreement": "No functional has one.", "rev-vdW-DF2, if every adsorbate crowds every other": "none", "rev-vdW-DF2, if the steps whose tops weren't found have no barrier": "none", "self-limited growth, without the window's other conditions": {"rev-vdW-DF2": "200 °C", "r²SCAN+rVV10": "250 °C", "optB88-vdW": "175 °C", "RPBE": "none"}}}